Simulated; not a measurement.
{"formula": "BaSrPdF6", "space_group": "Aea2", "property": "spin–orbit splittings at the band edges", "method": {"name": "r²SCAN with spin–orbit coupling", "program": "dft", "known_error": "In our tests on 11 semiconductors with no atom heavier than tellurium, r²SCAN's split-off energies were typically 5% under the measured ones (in Carrier and Wei, arXiv:cond-mat/0403409), while its gaps are usually too narrow, and its spin splittings have had only one test against measurement (Sakano et al., arXiv:1205.3005)."}, "notes": ["The bands, and so the gap, were made self-consistent with spin–orbit coupling, with no atom moved.", "Coordinates of k are in the reciprocal axes of the conventional cell.", "The remaining notes are on the crystal's structure and ground state.", "In our tests on compounds of Rh, Ir, Pd, Pt or Au with oxygen or a halogen, the gap in r²SCAN was typically 30 to 50% narrower than HSE06's, which may itself be too wide."], "values": {"r²SCAN_gap_without_the_coupling_eV": 2.1, "r²SCAN_gap_with_the_coupling_eV": 2.05, "valence_top_at": "zone-boundary point k = (0, 0, 1)", "conduction_bottom_at": "near k = (0.46, 0.5, 0)", "valence_spin_splitting_meV": 0, "valence_spin_splitting_coefficient_α_eV_Å": "under 0.05", "conduction_spin_splitting_meV": 1}, "structure": {"cell": {"a": 5.979, "b": 5.985, "c": 16.951}, "sites": [["Ba", "4a", 0, 0, 0], ["Sr", "4a", 0, 0, 0.3238], ["Pd", "4a", 0, 0, 0.6678], ["F", "8b", 0.1621, 0.1617, 0.5837], ["F", "8b", 0.165, 0.1646, 0.751], ["F", "8b", 0.2479, 0.2572, 0.4066]], "relaxed_in": "r²SCAN", "starting_structure": "a calculated one from the Materials Project"}, "ground_state": {"method": "r²SCAN", "program": "dft", "energy_above_hull_meV_per_atom": 14, "magnetic_order": "none"}, "notes_on_the_results": {"notes": ["Without the coupling, neither edge is a threefold level that lies clear of the other bands, so no split-off energy is given.", "Spins at the valence edge: the band's two branches lie within 1 meV of each other. Near the zone-boundary point k = (0, 0, 1) they have no splitting that is linear in k, or one with a coefficient under 0.05 eV Å. The fit gives about 0.007, which is too small to be resolved here.", "Spins at the conduction edge: the band's two branches lie 1.1 meV apart. The edge lies 0.190 Å⁻¹ from the zone-boundary point k = (0.5, 0.5, 0.5), where time reversal makes them meet, and under 1 meV lower than the band there. At that point the level is fourfold, or nearly, so no one linear coefficient describes it."]}, "run_times": {"this_property": ["r²SCAN+SOC single point with band energies (18 atoms, 36 k-points, with a search for the band edges over many further k-points): 64 s on 16 vCPUs (AMD EPYC)."]}}